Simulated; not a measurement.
{"formula": "Rb4Ce3US8", "space_group": "R-3m", "property": "refractive index and optical absorption", "method": {"name": "r²SCAN+rVV10 by independent particles, moved to HSE06's gap, without excitons, local fields, phonons or spin–orbit coupling", "program": "dft", "known_error": "We have no test on magnets, and in our tests on 54 other crystals with direct gaps over 1.2 eV, it missed the refractive index measured below the gap by 3% on average."}, "notes": ["Spin–orbit coupling, which is left out, splits a partly filled f shell, and may change the gap and this spectrum markedly.", "The onsets share the error of HSE06's gap. We have no test on such magnets, and in our tests on four magnetic dioxides of actinides HSE06 missed the measured gap by 0.3 eV on average.", "The remaining notes are on the crystal's structure and ground state.", "r²SCAN leaves the 4f electron of trivalent Ce at the Fermi level, which can make an insulator a metal. A partly filled 4f shell has several states in r²SCAN, and a calculation can end in one that is up to 0.1 eV per atom above the lowest.", "A partly filled 5f shell has several states in r²SCAN, and a calculation can end in one that is up to 0.1 eV per atom above the lowest, with another gap and another ranking of the magnetic orders.", "The ground state's moments on uranium are the spins alone, without the orbital moments that spin–orbit coupling brings. The real moments on uranium, and their order, may be quite different, or they may vanish.", "r²SCAN puts the filled 5f levels of uranium too high and the empty ones too low, so the real gap may be much wider than r²SCAN's.", "r²SCAN+rVV10 can choose the wrong magnetic order, or give one to a crystal that really has none."], "caution": "Some of these results are doubtful; see the notes after them.", "structure": {"cell": {"a": 8.461, "c": 22.793}, "sites": [["Rb", "3a", 0, 0, 0], ["Rb", "9e", 0.5, 0, 0], ["Ce", "9d", 0.5, 0, 0.5], ["U", "3b", 0, 0, 0.5], ["S", "6c", 0, 0, 0.2332], ["S", "18h", 0.1651, 0.8349, 0.5662]], "relaxed_in": "r²SCAN+rVV10", "starting_structure": "a calculated one from the Alexandria database"}, "values": {"refractive_index_at_long_wavelengths": 2.29, "electronic_permittivity": 5.25, "refractive_index_at_589_nm": 2.09, "refractive_index_at_589_nm_by_polarisation": {"across c": 2.07, "along c": 2.14}, "birefringence_at_long_wavelengths": 0.265, "birefringence_at_589_nm": 0.071, "abbe_number": null, "onset_of_direct_absorption_at_1_per_μm_eV": 1.04, "onset_above_band_gap_eV": 0.03, "onset_of_direct_absorption_at_10_per_μm_eV": 4.05, "direct_absorption_at_589_nm_per_μm": 2.6, "efficiency_of_an_ideal_solar_cell_0.5_μm_thick_by_direct_absorption_percent": 29.0}, "ground_state": {"method": "r²SCAN+rVV10", "program": "dft", "energy_above_hull_meV_per_atom": 0, "magnetic_order": "ferromagnetic", "kind_of_order_is_decided_in_this_method": false}, "notes_on_the_results": {"notes": ["Every transition is moved up by 0.74 eV, which makes the least direct gap 1.01 eV, as in HSE06. That is also its band gap. The calculated cell is nearly 4 copies of a smaller one, whose bands it folds together, so the least direct gap here may be an indirect gap of that smaller cell.", "The transition across r²SCAN+rVV10's least direct gap, at Γ in this cell's folded zone, is weak: its Kane energy 2|p|²/m is 0.09 eV, as a mean over polarisations (0.14 across c and 0.00 along c). That is summed over the 3 transitions within about 0.03 eV of the lowest. The first transition at that point whose mean Kane energy is 1 eV or more lies 2.85 eV higher.", "The polarisations' onsets lie close together: their spread, from where one reaches 1 per μm to where all do, is 0.06 eV.", "Up to 8 eV, the mean ε₂, smoothed by 0.1 eV, has peaks of 2.2 at 1.3 eV, 5.2 at 4.9 eV and 6.6 at 7.6 eV.", "Light of 589 nm lies above the direct gap, so the index there is the real part of a complex one, which we haven't tested and which can change fast with the wavelength. The mean index rises by 0.2587 from 656 to 486 nm, for an Abbe number of 4.2, which doesn't count, since the crystal absorbs at or near those wavelengths.", "Sunlight (AM1.5G) offers 47.6 mA/cm² above the band gap of 1.01 eV, of which a film 500 nm thick on a mirror, with no reflection at its front, absorbs 43.7. With only the radiative loss of a perfect absorber with that gap, a film's efficiency would be 29.0%. That is as uncertain as the absorption near the edge.", "The shift exceeds the gap that it corrects, so the strength of the absorption near the edge is uncertain. Where that absorption is strong, the index is uncertain too, even at long wavelengths. In a magnet one shift for all transitions is crude, and those within an ion's own shell, which colour many such crystals, are missing. With uranium, spin–orbit coupling could lower the edge by anything from almost nothing to about 1.2 eV, and no value from this spectrum is corrected for that. If p, d or f levels of uranium form a band edge, spin–orbit coupling mixes them, which can brighten a weak or forbidden transition, though not one that parity forbids. r²SCAN+rVV10 misplaces the f levels of Ce and uranium, so the transitions from or to them are unreliable.", "The remaining notes are on the crystal's structure and ground state.", "The magnetic order is undecided, since the lowest states are too close to rank with confidence.", "The gap depends on the order: in r²SCAN+rVV10 and on the same k-points, another state, with opposed spins and no net moment, has a gap that is 0.07 eV wider."]}, "run_times": {"this_property": ["HSE06 single point with band energies, 2 runs (16 atoms, 16 k-points, bands at 2 k-points, spin-polarised): 2.0 to 6.5 min each on 16 vCPUs.", "PBEsol+U single point, 2 runs (16 atoms, 9 k-points, spin-polarised): 24 s to 2.1 min each on 4 vCPUs (Intel Xeon).", "PBEsol+U search for the lowest filling of the orbitals (16 atoms, 9 k-points, spin-polarised, light settings): 4.0 min on 4 vCPUs (Intel Xeon).", "r²SCAN+rVV10 single point with independent-particle optics, 2 runs (16 atoms, 100 k-points, spin-polarised): 9.0 min (1 k-point for the optics, 69 empty bands) and 10 min (131 empty bands, k·p interpolation between the k-points) on 16 vCPUs (Intel Xeon).", "Together these used 7.8 vCPU-hours."]}}